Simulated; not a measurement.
{"formula": "Li2Pb3USe6", "space_group": "C2/m", "property": "effective masses", "method": {"name": "r²SCAN+rVV10 without spin–orbit coupling or phonons, as the bare bands' conductivity masses, averaged over each edge's carriers at 300 K", "program": "The DFT code and BoltzTraP2 26.3.1"}, "notes": ["A carrier's mass is the harmonic mean over directions.", "The distance to the next band is the least at one k-point, among the states within 0.1 eV of the edge.", "The moments are held in their order, which a real crystal may have lost at 300 K. Another order, even of nearly the same energy, can halve or double a heavy mass.", "In reality an actinide's 5f bands are much changed by spin–orbit coupling and by correlation, which are left out, so the figures for any edge that is made of them are only a rough guide.", "The remaining notes are on the crystal's structure and ground state.", "A partly filled 5f shell has several states in r²SCAN, and a calculation can end in one that is up to 0.1 eV per atom above the lowest, with another gap and another ranking of the magnetic orders.", "The ground state's moments on uranium are the spins alone, without the orbital moments that spin–orbit coupling brings. The real moments on uranium, and their order, may be quite different, or they may vanish.", "r²SCAN puts the filled 5f levels of uranium too high and the empty ones too low, so the real gap may be much wider than r²SCAN's.", "r²SCAN+rVV10 can choose the wrong magnetic order, or give one to a crystal that really has none."], "caution": "Some of these results are doubtful; see the notes after them.", "structure": {"cell": {"a": 7.18, "b": 12.425, "c": 7.395, "beta": 108.55}, "sites": [["Li", "4g", 0, 0.172, 0], ["Pb", "2c", 0, 0, 0.5], ["Pb", "4h", 0, 0.3343, 0.5], ["U", "2b", 0, 0.5, 0], ["Se", "4i", 0.2521, 0, 0.2367], ["Se", "8j", 0.2394, 0.337, 0.2234]], "relaxed_in": "r²SCAN+rVV10", "starting_structure": "a calculated one from the Alexandria database"}, "values": {"electron_mass_mₑ": 11, "electron_masses_by_direction_mₑ": {"at 4° from the normal to the bc plane": 8.6, "along b": 8.9, "at 4° from c": 18}, "electron_density_of_states_mass_mₑ": 10, "effective_density_of_conduction_states_at_300_K_per_cm3": 8.4e+20, "distance_to_the_next_conduction_band_of_its_spin_eV": 0.0, "hole_mass_mₑ": 0.69, "hole_masses_by_direction_mₑ": {"at 12° from c": 0.53, "at 12° from the normal to the bc plane": 0.69, "along b": 0.98}, "hole_density_of_states_mass_mₑ": 0.61, "effective_density_of_valence_states_at_300_K_per_cm3": 1.2e+19, "distance_to_the_next_valence_band_of_its_spin_eV": 0.19}, "ground_state": {"method": "r²SCAN+rVV10", "program": "dft", "energy_above_hull_meV_per_atom": 24, "magnetic_order": "antiferromagnetic", "kind_of_order_is_decided_in_this_method": false}, "notes_on_the_results": {"notes": ["The gap of these bands, 0.75 eV, is well under HSE06's, 1.70, so their edges may be other states than the real ones, or have other shapes.", "The magnetic cell is twice as large as the crystal's primitive cell. That folds the bands, so the next band can be the same one, brought from another wavevector.", "The remaining notes are on the crystal's structure and ground state.", "The magnetic order is undecided, since the lowest states are too close to rank with confidence. The spins lie 7.2 Å or more apart and hardly couple, so they would be paramagnetic at all but the lowest temperatures.", "The gap depends on the order: in r²SCAN+rVV10 and on the same k-points, another state, with a net moment of 2.0 μB per formula unit, has a gap that is 0.23 eV narrower.", "The ground state's band edges weren't searched for again with spin–orbit coupling, so its gap with that may be too wide."], "on_the_method": {"known_error": "We have no test on magnets or on bands as narrow as its electrons', whose masses depend strongly on the functional, and whose real carriers often hop as small polarons."}}, "run_times": {"this_property": ["r²SCAN+rVV10 single point with band energies, 7 runs (24 atoms, 80 k-points, spin-polarised): from 33 s (bands at 1 k-point) to 4.1 min (bands at 320 k-points) on 16 vCPUs (Intel Xeon), summing to 15 min.", "BoltzTraP2, band interpolation and Boltzmann transport (24 atoms, 10 bands, 313 irreducible k-points): 9 s on 4 vCPUs (Intel Xeon).", "Together these used 3.9 vCPU-hours."]}}